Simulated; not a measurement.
{"formula": "Ta6CoAs2", "space_group": "P-62m", "property": "Bader charges", "method": {"name": "r²SCAN, with Bader's analysis of the density", "program": "our DFT code", "known_error": "In our tests on over 100 crystals, our DFT code's and VASP's mean charges of an element differed by 0.01 e in the median, and by about 0.3 e at most, in perchlorates, where our DFT code's match a calculation with all the electrons."}, "notes": ["Sites are numbered by element in the order of the structure's list, and are given only where an element's atoms differ by 0.05 e or more.", "A Bader charge is not an oxidation state: in a salt it's usually smaller, and in an alloy it also counts how the atoms share the space.", "Our own script averages the atoms' charges, and gives any maximum of the density on a bond between two like atoms of a non-metal or metalloid to those atoms.", "Electrons between the atoms, as in an electride, count as an atom's unless the density has a maximum there.", "The values leave out spin–orbit coupling.", "The remaining notes are on the crystal's structure and ground state.", "r²SCAN puts the magnetic metals Cr, Fe and Co too low in energy beside many of their compounds, so one that has been made can seem unstable, most of all where that element is among its competing phases."], "values": {"mean_charges_e": {"Ta": 0.75, "Co": -1.45, "As": -1.53}, "charges_of_unlike_sites_e": {"Ta1": 0.79, "Ta2": 0.72}, "mean_basin_volumes_Å3": {"Ta": 15.7, "Co": 14.4, "As": 19.3}}, "structure": {"cell": {"a": 7.01, "c": 3.454}, "sites": [["Ta", "3f", 0.4081, 0, 0], ["Ta", "3g", 0.753, 0, 0.5], ["Co", "1a", 0, 0, 0], ["As", "2d", "1/3", "2/3", 0.5]], "relaxed_in": "r²SCAN", "starting_structure": "a calculated one from the Alexandria database"}, "ground_state": {"method": "r²SCAN", "program": "our DFT code", "energy_above_hull_meV_per_atom": 98, "magnetic_order": "none"}, "run_times": {"this_property": ["Our DFT code, r²SCAN single point with Bader charges (9 atoms, 686 k-points): 55 s on 4 vCPUs (AMD EPYC)."]}}